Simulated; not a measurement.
{"formula": "MnAl", "space_group": "Pnma", "property": "magnetic ground state among collinear orders", "method": {"name": "r²SCAN", "program": "dft", "known_error": "On metals of V to Ni other than oxides and halides in our tests, it told rightly whether a magnet has a net moment or is an antiferromagnet in 82 of 96, made strong magnets' net moments 14% too large on average, and gave moments to 13 of 22 that have no magnetic order. Its competing phases and elements may have used any of our builds. Put on one zero, their energies agreed within 0.13 meV per atom in nine of ten, but about one magnetic run in fifty ended in another state."}, "notes": ["The moments are spins alone, and a site's is that within a sphere whose radius is about 0.4 of its atom's shortest bond.", "Moments that are too large can reverse the polarisation's sign, as they do in iron.", "In our tests r²SCAN made most magnetic metals' net moments too large, a few by over half. A weak moment can be several times too large, and even a large one may not be real.", "r²SCAN's large moments on Mn made several metals' volumes over 5% too large in our tests."], "caution": "Some of these results are doubtful; see the notes after them.", "values": {"magnetic_order": "ferromagnetic", "kind_of_order_is_decided_in_this_method": true, "net_moment_μB_per_formula_unit": 3.1, "magnetisation_T": 1.29, "site_moments_μB": {"Mn": 3.23, "Al": -0.12}, "spin_polarisation_at_fermi_level_percent": -28, "list_of_orders": [{"order": "parallel spins", "energy_meV_per_magnetic_atom": 0}, {"order": "spins opposed in 1/4 of the Mn–Mn pairs at 2.77 Å and all at 4.65 Å", "energy_meV_per_magnetic_atom": 31}, {"order": "spins opposed in 1/4 of the Mn–Mn pairs at 2.77 Å and none at 4.65 Å", "energy_meV_per_magnetic_atom": 68}, {"order": "spins opposed in 3/8 of the Mn–Mn pairs at 2.77 Å and half at 4.65 Å", "energy_meV_per_magnetic_atom": 89}, {"order": "spins opposed in all of the Mn–Mn pairs at 2.77 Å and all at 4.65 Å", "energy_meV_per_magnetic_atom": 205}]}, "measured": ["Measured on MnAl (τ, P4/mmm): ordered moment 1.94 μB (for Mn).", "Measured on MnAl (L1_0, P4/mmm): saturation magnetisation 0.704 T."], "structure": {"cell": {"a": 4.898, "b": 4.354, "c": 5.239}, "sites": [["Mn", "4c", 0.1112, 0.25, 0.1276], ["Al", "4c", 0.0973, 0.25, 0.6259]], "relaxed_in": "r²SCAN", "starting_structure": "a calculated one from the Alexandria database"}, "ground_state": {"method": "r²SCAN", "program": "dft", "energy_above_hull_meV_per_atom": 44}, "notes_on_the_results": {"notes": ["By their coarse meshes of k-points, the list's energies can be several meV off.", "The polarisation is averaged over about 0.1 eV, and is negative since it favours the minority spin.", "The crystal lies 44 meV per atom above another structure of this formula, one from the Materials Project in space group P4/mmm.", "This is the lowest state found from 13 collinear starts. The list's distances and energies, per Mn, are from rougher runs with fewer k-points, on the structure relaxed from parallel spins. With the two compared states relaxed and with the full k-points, the best other state lies 17.1 meV per Mn higher. The list leaves out further states, from +93 up.", "The best other state, which lay at +31 meV per Mn in the rougher runs, has relaxed into a structure that differs from the ground state's by a strain of up to 2.7% and shifts of up to 0.04 Å. A start with parallel spins that is relaxed from there reaches no clearly lower form."]}}